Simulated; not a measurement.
{"step": "SiH2I2* → SiH2I* + I*", "covered_by": "Si*, 12 in the cell, or 8.8 a nm²", "face": "C54-TiSi₂(111)", "about": "Part of a network of reactions for the thermal atomic layer deposition of TiSi2 on itself. The slab was cut from the crystal at rev-vdW-DF2's lattice (a = 4.805, b = 8.267, c = 8.541 Å), and is 6.9 Å thick, with its lowest 42% of atoms held and Si outermost. In rev-vdW-DF2 it had the lowest surface energy of 26 endings of 9 low-index faces that aren't polar, each in its smallest cell, at chemical potentials midway between those of the film's equilibria with its two neighbouring solids. In rev-vdW-DF2's tests of this slab with Cl, CO and an adatom, a finer k-mesh than the energies' moved an energy of adsorption by up to 0.01 eV (1.1%), a wider cell (where the site was the same) by 0.006 eV (0.5%), and more held layers by 0.04 eV (3.5%), where the percentages are of those energies' mean size. The film is taken to be this form of the crystal, though it may grow in another, or be amorphous.", "method": "Plane-wave PAW DFT in our DFT code. rev-vdW-DF2 made the structures and vibrations, from starts that learned potentials proposed, and r²SCAN+rVV10, optB88-vdW and RPBE are single points on those structures. optB88-vdW is close kin to rev-vdW-DF2, so their agreement shows little. RPBE has no dispersion, so it binds large fragments too weakly, to the slab and to each other. A star marks what is adsorbed. Energies are electronic, with no zero-point energy unless they say so. PET-MAD ran with D3 dispersion. The slab is Ti24Si48, with its lowest 30 atoms held, in a cell of 1.36 nm² by 27.5 Å, with a dipole correction. Its k-mesh is 2×2 shifted for structures and 3×3 for energies, which are extrapolated from a Gaussian smearing of 0.2 eV. Each energy had a search for lower electronic states. rev-vdW-DF2's also tested for a magnet, and the other methods have spin only where it found one. In a bond or a structure the slab's atoms are marked (s) and the layer's (l), and z is from the slab's highest atom under the layer alone. Atoms count as bonded within 1.22 times the sum of their covalent radii plus 0.1 Å, and hollows of different stacking aren't told apart. Wavenumbers are with the slab held still, so by the reduced mass the stretch of a bond to one of its atoms is too low, by up to about half where that atom is much the lighter. The layer is held still too, so the stretch of a heavy atom's bond to one of its light atoms can be several times too low. The layer serves as the surface. Its atoms stay near their places in the lowest arrangement found in which all touch the slab, and none of the slab's moves by over about 1.8 Å. Each energy is taken against that layer alone. Whatever the equation names is added to the whole layer. Whether such a layer would form, or last at a process's temperature, isn't tested here. Each reactant and product is at its lowest found, in a cell of its own with the whole layer. But SiH2I2* was sought by landing the free molecule, so a lower form may lie behind a barrier. A path may pass through such a form, and the values still count from the given one.", "the_layer_alone_in_rev-vdW-DF2": {"copies_by_their_bonds": {"Si to 4 Si and 2 Ti": 6, "Si to 2 Si and 1 Ti": 6}, "contacts_of_bonding_length_between_copies": {"Si–Si": 12}, "it_rebuilds_the_face": "It moves atoms of the slab by up to about 1.2 Å."}, "search": "The learned potential PET-MAD began 18 scans and 40 guesses with the bonds half made, and refined the lowest. DFT tried 3 of its lowest paths, and a lower one may exist. Moves between sites are taken to be faster than the step.", "known_errors": ["Against 15 barriers of small molecules on Ru, Rh, Ir and NiAl, derived from measurements (three are those of functionals that match molecular beams, one of them RPBE), the mean absolute error was 0.41 eV (46% of the mean size) in rev-vdW-DF2, 0.50 (55%) in r²SCAN+rVV10, 0.35 (39%) in optB88-vdW and 0.16 (18%) in RPBE. On average rev-vdW-DF2 put the 7 from the gas 0.56 eV (77%) too low, the 5 splittings on the surface 0.29 eV (31%) too low and the 3 recombinations 0.28 eV (22%) too high. In rev-vdW-DF2, 29 differences between them of over 0.2 eV (0.87 on average) were 58% off, and 86% had the right sign. So rev-vdW-DF2 missed our pass mark (0.2 eV and 25%, with differences under 50% off and 85% right in sign). RPBE met it. Trends between faces are barely tested. No measured case had a halogen, a precursor or a large ligand, or was on Mo or a silicide.", "That check is of clean faces. Among spectators only two values were checked, water's binding among O on Ru and CO's barrier to burning among O on Rh (with 0.44 of a layer, against the measured 0.5), and the mean absolute error was 0.18 eV (20% of the mean size) in rev-vdW-DF2, 0.33 (37%) in r²SCAN+rVV10, 0.18 (21%) in optB88-vdW and 0.27 (30%) in RPBE. These are too few for a pass.", "A lower arrangement may exist. A fragment that is no step's reactant has seldom had such a start.", "Of 161 random states and tops on covered faces, a search twice as long from another seed found one lower by over 0.1 eV for 29 (18%), by 1.12 eV at most, and only a higher one for 25. It found one for 1 of the 2 that had none.", "In 14 random cases with no spin in the narrower cells, VASP's r²SCAN+rVV10 gave the saddles' heights over their two ends within 0.008 eV of this program's on average (1.0% of their mean size), and 0.04 eV at worst."], "outcome": "The top is a saddle that was converged on DFT's forces, with a negative curvature along its mode. DFT relaxations from its two sides gave the structures before and after it. Those could stop at 0.05 eV/Å, so either may be a shelf and no true minimum.", "top_above_the_reactants_eV": {"covered": {"rev-vdW-DF2": 0.4, "r²SCAN+rVV10": 0.46, "optB88-vdW": 0.43, "RPBE": 0.55, "range": "0.15 eV, 33% of their mean size (0.06 eV without RPBE)"}}, "top_above_the_free_molecule_eV": {"covered": {"rev-vdW-DF2": -0.16, "r²SCAN+rVV10": -0.08, "optB88-vdW": -0.22, "RPBE": 0.84, "range": "1.06 eV, 326% of their mean size (0.14 eV without RPBE)", "signs": "differ, but only by RPBE's"}, "clean": {"r²SCAN+rVV10": -0.09, "optB88-vdW": -0.17, "RPBE": 0.59}}, "top_above_the_products_eV": {"covered": {"rev-vdW-DF2": 1.05, "r²SCAN+rVV10": 1.23, "optB88-vdW": 1.03, "RPBE": 1.23, "range": "0.20 eV, 18% of their mean size (0.20 eV without RPBE)"}, "clean": {"r²SCAN+rVV10": 1.34, "optB88-vdW": 1.28, "RPBE": 1.09}}, "reaction_energy_eV": {"covered": {"rev-vdW-DF2": -0.65, "r²SCAN+rVV10": -0.78, "optB88-vdW": -0.6, "RPBE": -0.68, "range": "0.18 eV, 27% of their mean size (0.18 eV without RPBE)", "signs": "agree"}}, "rise_of_the_top_from_the_clean_face_eV": {"optB88-vdW": -0.05, "RPBE": 0.25, "signs": "differ, but only by RPBE's"}, "rates": {"about": "By transition-state theory, at kT/h over the highest in free energy of the top and the two sides, with no tunnelling, diffusion or count of equivalent paths. Where two fragments meet, a constant is per site, and is to be multiplied by both coverages. The adsorbate's atoms vibrate harmonically on a rigid slab, with imaginary modes and those under 50 cm⁻¹ raised to that, which understates the entropy of what is loosely bound. They leave out the layer's own vibrations and the entropy of its arrangements.", "°C": [200, 300, 400], "forward": {"rev-vdW-DF2_zero_point_change_to_the_top_eV": -0.02, "rev-vdW-DF2_prefactor_over_the_top_at_300_°C_per_s": "1.7e+12", "log10_rate_constant_per_s": {"rev-vdW-DF2": [8.2, 8.9, 9.4], "r²SCAN+rVV10": [7.5, 8.4, 9.0], "optB88-vdW": [7.8, 8.6, 9.1], "RPBE": [6.6, 7.6, 8.3], "range": [1.6, 1.3, 1.1], "range_without_RPBE": [0.7, 0.5, 0.4]}}, "backward": {"rev-vdW-DF2_zero_point_change_to_the_top_eV": -0.01, "rev-vdW-DF2_prefactor_over_the_top_at_300_°C_per_s": "1.9e+12", "log10_rate_constant_per_s": {"rev-vdW-DF2": [1.2, 3.1, 4.5], "r²SCAN+rVV10": [-0.8, 1.5, 3.1], "optB88-vdW": [1.4, 3.3, 4.7], "RPBE": [-0.7, 1.5, 3.1], "range": [2.2, 1.8, 1.6], "range_without_RPBE": [2.2, 1.8, 1.6]}}, "from_the_gas": {"about": "Of an ideal gas that is trapped at every collision, and then either leaves or takes this step, on 15 sites a nm².", "collisions_per_site_and_s_at_10_Pa": [4800.0, 4400.0, 4000.0], "log10_chance_per_collision": {"rev-vdW-DF2": [-3.4, -3.5, -3.5], "r²SCAN+rVV10": [-4.2, -4.1, -4.1], "optB88-vdW": [-2.6, -2.9, -3.0], "RPBE": [-14.0, -12.2, -11.0], "range": [11.4, 9.3, 8.0], "range_without_RPBE": [1.6, 1.2, 1.1]}}}, "in_rev-vdW-DF2": {"apart": {"SiH2I2*": "no bond to the slab", "I*": "I to 1 Si", "SiH2I*": "Si to 1 Si"}, "along_the_path": {"before": {"eV_against_the_top_on_the_structures_mesh": -0.32, "parting_I1–Si2_Å": 2.46, "bonded": "no bond to the slab"}, "top": {"eV_against_the_top_on_the_structures_mesh": 0.0, "parting_I1–Si2_Å": 2.6, "bonded": "Si to 1 Si"}, "after": {"eV_against_the_top_on_the_structures_mesh": -0.63, "parting_I1–Si2_Å": 3.52, "bonded": "I to 1 Si; Si to 1 Si"}}, "at_the_top": {"bonds_to_the_slab_Å": {"Si2–Si(l)": [2.58]}, "own_bonds_Å": {"I1–Si2": 2.6, "Si2–H3": 1.5, "Si2–H4": 1.49, "Si2–I5": 2.6}, "bader_charge_e": -0.21, "bader_charges_e": {"I1": -0.43, "Si2": 1.92, "H3": -0.62, "H4": -0.63, "I5": -0.45}, "work_function_eV": {"the_layer_alone": 5.03, "with_it": 5.39}, "wavenumbers_cm-1": "38i 18 23 25 53 67 113 233 251 476 552 800 938 2086 2108", "structure_Å": "I1 0.00 0.00 3.53; Si2 -2.46 -0.85 3.67; H3 -2.60 -2.34 3.50; H4 -2.46 -0.64 5.15; I5 -4.69 0.46 3.46; Si(l) -2.42 -0.68 1.09"}}, "notes": ["SiH2I2* is taken as it lands from the gas, with no full bond from its Si to the slab. A form with one may be much lower, and may be the one in which it lands on another face.", "In RPBE the reactant lies above the free molecule at this structure, so barriers and rates from that state mean little there."], "run_times": ["a search for a fragment's layers with the learned potential PET-MAD (102 atoms): 2,171 s on 16 vCPUs (AMD EPYC).", "anneals by molecular dynamics, and relaxations with a learned potential, and not DFT (84 atoms): 143 s on one shared H100.", "relaxations with a learned potential, and not DFT (84 atoms): 1 s on one shared H100.", "rev-vdW-DF2 relaxation of a slab in our DFT code, 2 runs (84 atoms): 62 to 68 s each on 16 vCPUs (AMD EPYC).", "rev-vdW-DF2 single point on a slab in our DFT code, with a search for lower electronic states, 4 runs (84 to 89 atoms): 19 to 547 s each on 16 vCPUs (AMD EPYC, Intel Xeon).", "a search for a fragment's poses with the learned potential PET-MAD (89 atoms): 707 s on 16 vCPUs (Intel Xeon).", "a search for a step's saddles with the learned potential PET-MAD (89 atoms): 1,657 s on 16 vCPUs (Intel Xeon).", "rev-vdW-DF2 search for a saddle and its ends in our DFT code, with the learned potential PET-MAD choosing the steps (89 atoms): 871 s on 16 vCPUs (AMD EPYC).", "r²SCAN+rVV10 single point on a slab in our DFT code, with a search for lower electronic states, 2 runs (84 to 89 atoms): 159 to 252 s each on 16 vCPUs (AMD EPYC, Intel Xeon).", "optB88-vdW single point on a slab in our DFT code, with a search for lower electronic states, 2 runs (84 to 89 atoms): 48 to 69 s each on 16 vCPUs (AMD EPYC).", "RPBE single point on a slab in our DFT code, with a search for lower electronic states, 2 runs (84 to 89 atoms): 33 to 47 s each on 16 vCPUs (AMD EPYC, Intel Xeon).", "rev-vdW-DF2 force constants of an adsorbate by finite differences in our DFT code (89 atoms): 474 s on 16 vCPUs (AMD EPYC)."]}